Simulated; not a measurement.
{"material": "amorphous SiO₂/largely crystalline HfO₂ with an oxide layer of 50% Ce and 50% Mg", "family": "dipole layers between amorphous silica and largely crystalline hafnia", "design": {"dopant": "Ce", "codopant": "Mg", "share": 50}, "added_cations_1e14_per_cm2": {"Ce": 3.63, "Mg": 3.63}, "method": "Learned potentials made this structure. NEP89 quenched the two films, and PET-MAD relaxed them, and then, with every mass set to 25 u, melted the middle of the stack at 5000 K, held it at 3200 K for 4.5 ps, cooled it to 1400 K in 9 ps and then to 100 K, and relaxed it. r²SCAN at 500 eV (PAW, Γ point, dipole correction) then relaxed it for up to 12 steps, towards 0.12 eV/Å. Atoms tagged 0 stayed where the potentials put them, and those tagged 2 moved as one body. The undoped stacks' and crystalline oxides' values were calculated beforehand in the DFT code, with the same PAW files. A threshold shift is the vacuum step of a blank, which is the same stack with a layer of HfO₂, less this stack's.", "check_against_measurements": "This method missed its check: for six elements, differences between mean shifts were 0.32 V off, where 0.25 was allowed and predicting no change gives 0.44. That supports a large change's direction, and not its size. The other quantities are unchecked. No measured shift was compared for Ce.", "limits": "There is no silicon channel, gate metal or fixed charge, and the layer was put at the interface by hand. The potentials have no explicit long-range electrostatics. PET-MAD's energies favour large dipoles more than r²SCAN's do, so it probably exaggerates differences between layers. The slab's free faces can set its gap. The melt's height is fixed by an assumed volume for each oxide, which the added thickness mostly repeats.", "note": "This is one small glass. Its step scatters from glass to glass by 0.6 to 1.2 V, depending on the layer, so only the mean of many is a prediction. A state's shares are as the DFT code divides it among the atoms, and another division would give other shares.", "zero_of_the_shifts": "The blank only adds HfO₂ to HfO₂, which should shift nothing, yet its vacuum step lies 0.26 ± 0.05 V from that of the stack with no layer, for an unknown cause. So the zero of these shifts is unsure by about that much, and those from the blank were mostly more negative than the measured ones.", "threshold_shift_of_all_cells_V": {"mean": -0.422, "standard_error": 0.064, "cells": 125, "mean_from_the_stack_with_no_layer": -0.147}, "r2SCAN": {"vacuum_step_hafnia_less_silica_eV": -1.138, "slab_gap_eV": 1.44, "highest_filled_state_shares": {"O": 0.95, "Si": 0.0, "Hf": 0.05, "Mg": 0.0, "Ce": 0.0}, "lowest_empty_state_shares": {"O": 0.04, "Si": 0.0, "Hf": 0.0, "Mg": 0.0, "Ce": 0.95}, "threshold_shift_V": -0.29, "largest_force_left_eV_per_angstrom": 0.086, "dopants": {"Ce": {"effective_coordination_number": 4.93, "oxygen_bond_angstrom": 2.251, "share_of_its_oxygens_on_Si": 0.53, "share_of_its_oxygens_on_Hf": 0.47}, "Mg": {"effective_coordination_number": 4.4, "oxygen_bond_angstrom": 2.04, "share_of_its_oxygens_on_Si": 0.65, "share_of_its_oxygens_on_Hf": 0.53}}, "Si_O_Si_bridges": 38, "oxygens_on_one_Si": 20, "O_O_bonds": 0}, "structure_from_the_learned_potentials": {"cell_angstrom": [10.5, 10.5, 29.0], "elements": "O Si Si Si O O O Si O O O Si Si O Si O Si Si Si O Si O O Si O O O Si Si O O O O O Si O O Si O O Si O O O O Si O O Si O O O O Si O Si O O O Si Si O O Si O O O O O O O O O O O O O O O Hf O O O Hf O O O Hf O O Hf O Hf O O O O Hf O O O Hf O O Hf O O Hf Hf Hf O O O Hf O Hf O O O O O Hf Hf Hf Hf O O O Hf Hf O O Hf O O O Hf Hf Hf O Hf O O O O Mg Ce Mg Ce Ce O O O Mg Mg Ce O O O O O O O O", "tags": "00111100000110111001000110100110001110100111110011010100111110001101111012212111111212121221211121122221122121122121221212122111122212221121222111111111111111111111", "positions_angstrom": [[3.377, 3.662, 6.016], [4.443, 4.417, 7.0], [7.307, 6.73, 9.092], [6.326, 1.389, 11.158], [5.189, 10.369, 16.649], [2.781, 7.097, 12.532], [4.053, 10.207, 8.465], [3.452, 9.07, 7.462], [10.32, 10.194, 5.83], [0.429, 7.787, 7.113], [9.6, 4.135, 7.327], [3.935, 8.131, 12.151], [4.114, 10.244, 10.107], [0.727, 4.237, 5.372], [1.848, 5.951, 13.246], [3.216, 0.85, 10.913], [1.395, 0.302, 14.96], [1.226, 7.245, 8.461], [0.24, 4.218, 8.446], [7.924, 1.225, 11.171], [5.361, 7.169, 6.944], [0.87, 9.965, 8.284], [9.397, 2.346, 5.339], [9.57, 8.65, 10.02], [0.424, 1.155, 10.332], [4.699, 8.564, 6.558], [8.616, 0.062, 13.649], [9.644, 3.925, 5.74], [10.428, 0.563, 8.96], [3.74, 8.768, 10.666], [9.191, 10.086, 9.355], [4.219, 6.012, 6.877], [7.773, 5.666, 7.972], [6.551, 6.678, 5.952], [2.882, 2.168, 11.857], [5.724, 2.714, 10.427], [10.422, 3.845, 9.993], [0.819, 9.331, 6.784], [4.172, 9.39, 13.109], [2.749, 7.837, 8.299], [1.814, 3.294, 6.219], [8.466, 7.793, 9.239], [5.957, 0.975, 12.695], [0.901, 1.863, 14.867], [1.302, 2.608, 12.104], [6.048, 5.855, 11.684], [6.019, 4.172, 6.607], [0.948, 5.666, 8.557], [7.07, 2.28, 15.93], [5.706, 0.056, 10.383], [9.992, 1.498, 7.706], [2.966, 0.221, 15.209], [1.41, 1.772, 5.808], [4.548, 3.812, 10.078], [2.364, 9.515, 6.334], [7.235, 5.285, 6.462], [7.194, 8.692, 17.437], [3.241, 3.412, 10.898], [0.5, 7.899, 9.783], [0.315, 3.883, 11.597], [6.742, 10.212, 17.166], [4.112, 3.984, 8.524], [5.928, 7.349, 8.472], [10.37, 1.303, 6.125], [4.927, 5.243, 10.691], [0.73, 6.793, 14.131], [1.483, 3.366, 7.817], [9.428, 8.932, 11.619], [7.229, 6.188, 10.615], [9.496, 3.506, 12.459], [5.401, 7.324, 12.164], [8.346, 4.826, 5.346], [6.512, 4.95, 12.906], [3.283, 5.354, 21.844], [10.282, 0.104, 21.841], [8.459, 5.747, 15.3], [6.782, 7.882, 21.654], [5.068, 6.501, 20.033], [6.749, 5.94, 17.828], [1.04, 0.097, 18.332], [5.694, 2.188, 15.117], [2.976, 1.516, 18.017], [8.234, 3.2, 15.342], [10.283, 3.88, 23.229], [9.279, 6.453, 17.759], [8.531, 2.587, 23.601], [8.574, 1.565, 20.029], [1.532, 1.217, 22.123], [1.404, 1.376, 20.041], [5.032, 7.839, 23.609], [3.283, 3.879, 23.226], [7.7, 0.715, 16.247], [5.034, 1.216, 22.123], [1.537, 3.852, 19.039], [1.005, 7.612, 17.538], [3.657, 2.092, 13.274], [3.281, 2.628, 21.64], [10.287, 2.828, 19.551], [4.889, 3.79, 19.056], [1.536, 5.027, 23.66], [3.282, 0.101, 21.838], [8.532, 6.472, 22.141], [1.532, 2.586, 23.594], [5.507, 5.476, 15.508], [3.352, 7.581, 19.392], [8.533, 10.283, 23.657], [10.283, 5.356, 21.848], [6.876, 2.423, 19.426], [10.282, 9.136, 23.236], [4.726, 0.436, 14.329], [6.296, 9.326, 14.564], [5.032, 2.586, 23.595], [10.275, 2.632, 21.642], [10.471, 6.82, 16.118], [5.033, 5.026, 23.659], [10.323, 7.504, 19.257], [10.274, 7.883, 21.654], [8.53, 7.84, 23.616], [10.176, 9.452, 19.082], [6.781, 2.63, 21.641], [7.91, 7.618, 13.331], [8.532, 1.22, 22.126], [6.686, 7.45, 19.278], [5.035, 6.468, 22.137], [6.784, 3.879, 23.229], [6.598, 0.57, 18.546], [4.888, 1.432, 20.015], [1.568, 6.775, 20.031], [3.182, 2.852, 19.554], [3.283, 9.135, 23.232], [6.784, 5.355, 21.846], [1.534, 10.282, 23.654], [8.422, 4.7, 17.137], [5.031, 10.282, 23.655], [1.53, 7.84, 23.608], [8.534, 5.028, 23.661], [4.405, 0.1, 18.541], [4.86, 5.066, 17.39], [6.783, 9.134, 23.235], [9.305, 8.298, 15.428], [1.533, 6.469, 22.137], [6.783, 0.102, 21.841], [3.28, 7.88, 21.652], [5.129, 8.855, 19.246], [3.699, 6.558, 17.758], [9.306, 10.229, 15.496], [7.095, 9.324, 12.541], [8.22, 4.367, 13.721], [9.849, 1.034, 12.242], [1.547, 3.234, 16.426], [2.708, 9.474, 18.828], [8.466, 6.942, 20.05], [0.647, 10.26, 16.33], [4.387, 3.971, 14.494], [10.033, 8.296, 13.448], [6.97, 7.259, 15.296], [0.692, 10.014, 13.722], [8.62, 3.89, 19.025], [3.585, 3.783, 16.434], [6.842, 3.064, 17.375], [10.492, 4.662, 16.474], [0.989, 5.284, 12.002], [0.069, 1.885, 17.823], [2.65, 4.874, 14.098]]}, "structure_after_r2SCAN": {"cell_angstrom": [10.5, 10.5, 29.0], "elements": "O Si Si Si O O O Si O O O Si Si O Si O Si Si Si O Si O O Si O O O Si Si O O O O O Si O O Si O O Si O O O O Si O O Si O O O O Si O Si O O O Si Si O O Si O O O O O O O O O O O O O O O Hf O O O Hf O O O Hf O O Hf O Hf O O O O Hf O O O Hf O O Hf O O Hf Hf Hf O O O Hf O Hf O O O O O Hf Hf Hf Hf O O O Hf Hf O O Hf O O O Hf Hf Hf O Hf O O O O Mg Ce Mg Ce Ce O O O Mg Mg Ce O O O O O O O O", "tags": "00111100000110111001000110100110001110100111110011010100111110001101111012212111111212121221211121122221122121122121221212122111122212221121222111111111111111111111", "positions_angstrom": [[3.377, 3.662, 6.016], [4.443, 4.417, 7.0], [7.26, 6.679, 9.109], [6.206, 1.43, 11.182], [4.778, 10.309, 16.371], [2.645, 7.046, 12.506], [4.053, 10.207, 8.465], [3.452, 9.07, 7.462], [10.32, 10.194, 5.83], [0.429, 7.787, 7.113], [9.6, 4.135, 7.327], [3.767, 8.118, 12.141], [4.025, 10.237, 10.098], [0.727, 4.237, 5.372], [1.63, 5.95, 13.18], [3.075, 0.811, 10.869], [1.091, 0.299, 14.755], [1.226, 7.245, 8.461], [0.24, 4.218, 8.446], [7.799, 1.233, 11.187], [5.361, 7.169, 6.944], [0.87, 9.965, 8.284], [9.397, 2.346, 5.339], [9.537, 8.666, 10.004], [0.374, 1.113, 10.362], [4.699, 8.564, 6.558], [8.492, 0.018, 13.614], [9.644, 3.925, 5.74], [10.428, 0.563, 8.96], [3.668, 8.756, 10.651], [9.17, 10.062, 9.262], [4.219, 6.012, 6.877], [7.773, 5.666, 7.972], [6.551, 6.678, 5.952], [2.698, 2.165, 11.737], [5.592, 2.771, 10.508], [10.314, 3.822, 9.95], [0.819, 9.331, 6.784], [3.873, 9.369, 13.128], [2.749, 7.837, 8.299], [1.814, 3.294, 6.219], [8.376, 7.75, 9.408], [5.814, 0.977, 12.701], [0.384, 1.774, 14.561], [1.151, 2.655, 12.065], [5.864, 5.866, 11.684], [6.019, 4.172, 6.607], [0.948, 5.666, 8.557], [6.736, 2.303, 15.814], [5.601, 0.089, 10.405], [9.992, 1.498, 7.706], [2.638, 0.476, 15.071], [1.41, 1.772, 5.808], [4.406, 3.833, 10.093], [2.364, 9.515, 6.334], [7.235, 5.285, 6.462], [6.788, 8.685, 17.249], [3.023, 3.355, 10.715], [0.46, 7.9, 9.769], [0.158, 3.906, 11.547], [6.311, 10.186, 16.957], [4.112, 3.984, 8.524], [5.928, 7.349, 8.472], [10.37, 1.303, 6.125], [4.65, 5.248, 10.812], [0.528, 6.8, 14.06], [1.483, 3.366, 7.817], [9.351, 9.017, 11.577], [7.026, 6.038, 10.569], [9.34, 3.529, 12.406], [5.26, 7.351, 12.186], [8.346, 4.826, 5.346], [6.342, 4.996, 12.918], [2.735, 5.332, 21.594], [9.733, 0.081, 21.591], [8.165, 5.763, 15.141], [6.233, 7.86, 21.404], [4.508, 6.481, 19.755], [6.342, 5.951, 17.626], [0.565, 0.099, 18.13], [5.355, 2.228, 15.021], [2.476, 1.506, 17.777], [7.923, 3.202, 15.246], [9.734, 3.858, 22.98], [8.921, 6.476, 17.574], [7.982, 2.565, 23.352], [8.043, 1.579, 19.77], [0.984, 1.195, 21.874], [0.892, 1.355, 19.8], [4.483, 7.817, 23.36], [2.735, 3.857, 22.977], [7.306, 0.724, 16.112], [4.486, 1.194, 21.874], [1.06, 3.819, 18.809], [0.704, 7.619, 17.47], [3.499, 2.138, 13.136], [2.732, 2.606, 21.391], [9.798, 2.81, 19.311], [4.45, 3.762, 18.881], [0.988, 5.005, 23.411], [2.734, 0.079, 21.588], [7.984, 6.45, 21.891], [0.983, 2.564, 23.345], [5.138, 5.43, 15.353], [2.757, 7.561, 19.064], [7.984, 10.261, 23.408], [9.735, 5.334, 21.599], [6.319, 2.401, 19.224], [9.733, 9.114, 22.987], [4.452, 0.443, 14.23], [6.125, 9.287, 14.417], [4.484, 2.563, 23.346], [9.726, 2.61, 21.393], [10.204, 6.821, 16.019], [4.484, 5.004, 23.41], [9.802, 7.532, 19.112], [9.725, 7.861, 21.405], [7.981, 7.818, 23.366], [9.65, 9.464, 18.802], [6.233, 2.608, 21.392], [7.758, 7.608, 13.158], [7.983, 1.198, 21.877], [6.144, 7.459, 19.08], [4.486, 6.446, 21.888], [6.235, 3.857, 22.979], [6.066, 0.57, 18.302], [4.351, 1.386, 19.766], [1.041, 6.72, 19.817], [2.702, 2.836, 19.315], [2.734, 9.113, 22.983], [6.236, 5.333, 21.596], [0.985, 10.26, 23.405], [8.037, 4.735, 17.004], [4.483, 10.26, 23.406], [0.981, 7.818, 23.358], [7.986, 5.006, 23.412], [3.907, 0.08, 18.262], [4.455, 5.081, 17.226], [6.234, 9.112, 22.986], [9.062, 8.29, 15.322], [0.984, 6.447, 21.888], [6.235, 0.08, 21.591], [2.732, 7.858, 21.403], [4.596, 8.835, 18.95], [3.265, 6.571, 17.444], [8.934, 10.202, 15.509], [7.015, 9.367, 12.415], [8.041, 4.365, 13.634], [9.767, 1.07, 12.273], [1.143, 3.174, 16.184], [2.216, 9.502, 18.63], [7.936, 6.941, 19.815], [0.355, 10.236, 16.113], [4.075, 3.886, 14.387], [9.855, 8.324, 13.383], [6.634, 7.198, 15.054], [0.631, 9.944, 13.47], [8.242, 3.978, 18.855], [3.163, 3.751, 16.348], [6.463, 3.093, 17.236], [10.174, 4.657, 16.314], [0.79, 5.336, 11.905], [-0.424, 1.862, 17.563], [2.334, 4.799, 14.023]]}, "run_times": ["melt and quench of 2 cells with the learned potential PET-MAD, 64 runs (164 atoms): 2,116 to 5,305 s each on 4 vCPUs (AMD EPYC, Intel Xeon).", "r²SCAN relaxation, 128 runs (164 atoms): 418 to 20,547 s each on 16 vCPUs (AMD EPYC, Intel Xeon).", "HSE06 single point, 4 runs (164 atoms): 503 to 865 s each on 16 vCPUs (AMD EPYC, Intel Xeon)."]}